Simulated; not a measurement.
{"formula": "Li3PdPu2Se6", "space_group": "C2/m", "property": "relaxed structure and formation energy", "method": {"name": "r²SCAN", "program": "dft", "known_error": "On compounds of Pa to Cm in our tests, with or without rVV10, it missed over 50 measured formation enthalpies by 0.07 to 0.08 eV per atom and 147 volumes by 2.2% on average."}, "notes": ["A learned potential took the relaxation's first steps, and DFT finished it. No distortion of lower symmetry was looked for, except any that an order of spins or orbitals brings, so the crystal may be unstable against one.", "The hull is built from a list of measured and predicted phases of these elements, in the same method. Most of those were relaxed by a learned potential and then loosely by DFT, which in a few left the potential's cell as it was.", "In our tests the cohesive energies of 22 transition metals missed by 0.4 eV per atom on average, and a compound carries its elements' errors in proportion.", "In our tests the cohesive energies of Th to Cm missed by up to 1 eV per atom.", "The density takes Pu's mass number as 244.", "A label such as Li1 counts that element's sites, in the structure's order.", "Our list of phases has no other structure of this formula, so none was compared.", "A partly filled 5f shell has several states in r²SCAN, and a calculation can end in one that is up to 0.1 eV per atom above the lowest, with another gap and another ranking of the magnetic orders.", "The moments on plutonium are the spins alone, without the orbital moment, which opposes the spin and is usually as large or larger. The real moments on plutonium, and their order, may be quite different, or they may vanish. With five 5f electrons plutonium's real moment is about 1 μB at most, and with six it is zero, so a larger spin here doesn't mean a larger real moment.", "Plutonium has no stable isotope, so this crystal is radioactive.", "r²SCAN can give a metal moments that are too large, or that the real one lacks, and can choose the wrong order."], "caution": "Some of these results are doubtful; see the notes after them.", "structure": {"cell": {"a": 6.98, "b": 11.943, "c": 6.825, "beta": 109.34}, "sites": [["Li", "2a", 0, 0, 0], ["Li", "4g", 0, 0.3441, 0], ["Pd", "2d", 0, 0.5, 0.5], ["Pu", "4h", 0, 0.1713, 0.5], ["Se", "4i", 0.2791, 0, 0.7311], ["Se", "8j", 0.2445, 0.3449, 0.7599]], "relaxed_in": "r²SCAN", "before_relaxation": {"source": "a calculated one from the Alexandria database", "space_group": "C2/m", "cell": {"a": 6.829, "b": 11.82, "c": 6.85, "beta": 108.78}, "sites": [["Li", "2a", 0, 0, 0], ["Li", "4g", 0, 0.3384, 0], ["Pd", "2d", 0, 0.5, 0.5], ["Pu", "4h", 0, 0.1692, 0.5], ["Se", "4i", 0.2691, 0, 0.7416], ["Se", "8j", 0.2484, 0.3394, 0.7581]]}}, "values": {"formation_energy_eV_per_atom": -1.348, "energy_above_hull_meV_per_atom": 75, "cohesive_energy_eV_per_atom": 3.89, "band_gap_eV": 0.0, "states_at_fermi_level_per_eV_per_atom": 0.13, "unenhanced_sommerfeld_coefficient_mJ_per_K2_per_mol_of_atoms": 0.3, "density_g_per_cm3": 6.74, "volume_Å3_per_atom": 22.37, "magnetic_order": "antiferromagnetic", "kind_of_order_is_decided_in_this_method": true, "net_moment_μB_per_formula_unit": 0.0, "formation_energy_with_spin_orbit_eV_per_atom": -1.337, "band_gap_with_spin_orbit_eV": 0.0, "states_at_fermi_level_with_spin_orbit_per_eV_per_atom": null, "dimensions_of_bonding": 3, "is_polar": false, "nearest_neighbours_Å": {"Pd–Se": 2.54, "Li–Se": 2.71, "Pu–Se": 2.89}, "neighbours": {"Li1": "6 Se (4 at 2.71 and 2 at 3.09 Å) [LiSe₆ octahedron, uneven bonds, angles 86 to 94°]", "Li2": "6 Se (2 at 2.71, 2 at 2.73 and 2 at 3.00 Å) [LiSe₆ octahedron, uneven bonds, angles 83 to 94°]", "Pd": "6 Se (2 at 2.54 and 4 at 2.74 Å) [PdSe₆ octahedron, angles 85 to 95°]", "Pu": "6 Se (2 at 2.89, 2 at 2.90 and 2 at 2.91 Å) [PuSe₆ octahedron, angles 81 to 94°]", "Se1": "1 Pd at 2.54 Å, 3 Li (2 at 2.71 and 1 at 3.09 Å) and 2 Pu at 2.90 Å", "Se2": "3 Li (1 at 2.71, 1 at 2.73 and 1 at 3.00 Å), 1 Pd at 2.74 Å and 2 Pu at 2.89 and 2.91 Å"}, "shortest_distances_of_other_pairs_Å": {"Li–Li": 3.72, "Li–Pd": 3.89, "Pd–Pu": 3.93, "Pu–Pu": 3.96, "Li–Pu": 3.98}, "lowest_mixture_of_other_formulas": [{"formula": "Pu2Se3", "space_group": "Pnma", "share_of_atoms": 0.417, "formation_energy_eV_per_atom": -1.955, "structure_is_from": "the Materials Project"}, {"formula": "Li2Se", "space_group": "Fm-3m", "share_of_atoms": 0.375, "formation_energy_eV_per_atom": -1.429, "structure_is_from": "the Materials Project"}, {"formula": "PdSe2", "space_group": "Pbca", "share_of_atoms": 0.125, "formation_energy_eV_per_atom": -0.325, "structure_is_from": "the Materials Project"}, {"formula": "PdSe", "space_group": "P4_2/m", "share_of_atoms": 0.083, "formation_energy_eV_per_atom": -0.389, "structure_is_from": "the Materials Project"}], "energy_above_that_mixture_meV_per_atom": 75}, "notes_on_the_results": {"notes": ["The values with spin–orbit coupling rest on a further run, with no atom moved and the spins started along c. All the others leave it out. With Pa to Cm we haven't tested the coupling's effect on the formation energy against measurement, and it can differ much between functionals and between programs. The states vary steeply with energy near the Fermi level, so their average can be far from the density at that level itself.", "The states at the Fermi level are averaged over about 0.1 eV. Its bands overlap so little that this average may be what gives it most of them, so they and the Sommerfeld coefficient are only rough.", "Through its 6 Se, each Li shares edges with 6 Li, 2 Pd and 4 Pu, and corners with 2 Pd and 4 Pu. Through its 6 Se, Pd shares edges with 6 Li and 6 Pu, and corners with 6 Li. Through its 6 Se, Pu shares edges with 6 Li, 3 Pd and 3 Pu, and corners with 6 Li.", "The formation energy is relative to bcc Li, fcc Pd (ferromagnetic in r²SCAN, unlike the real metal; the moments lower that metal by about 10 meV per Pd atom), distorted δ-Pu (not its usual form, antiferromagnetic in r²SCAN, unlike the real metal) and trigonal Se.", "Any gap is under 0.05 eV, as the valence and conduction bands touch or nearly do. r²SCAN puts the filled 5f levels of plutonium too high and the empty ones too low, which can close a gap.", "With spin–orbit coupling it has no gap, as the valence and conduction bands overlap by at least 0.02 eV. Without it there is none, as they touch.", "Its bands, in r²SCAN, touch or overlap only slightly, and that functional can close a real gap."]}, "run_times": {"relaxation_and_ground_state": ["The learned potential PET-OMat, first guess at the structure, which DFT may not use (12 atoms): 8 s on 4 vCPUs (AMD EPYC).", "r²SCAN single point (12 atoms, 32 k-points, spin-polarised): 2.4 min on 4 vCPUs (Intel Xeon).", "r²SCAN single point, 20 runs (spin-polarised): from 38 s (12 atoms, 5×5×5 k-mesh, light settings) to 6.8 min (24 atoms, 90 k-points, light settings) on 16 vCPUs, summing to 39 min.", "r²SCAN single point (24 atoms, 90 k-points, spin-polarised, light settings): 10 min on 32 vCPUs (Intel Xeon).", "r²SCAN relaxation, 2 runs (spin-polarised): 5.7 min (24 atoms, 75 k-points, 6 steps) and 11 min (12 atoms, 180 k-points, 12 steps) on 16 vCPUs (Intel Xeon).", "r²SCAN single point with band energies, 3 runs (24 atoms, 189 k-points, spin-polarised): from 4.1 min (bands at 10 k-points) to 9.7 min (bands at 151 k-points) on 16 vCPUs (Intel Xeon), summing to 18 min.", "r²SCAN single point with density of states (24 atoms, 45 k-points, 360-point k-mesh for the density of states, spin-polarised): 3.1 min on 16 vCPUs (Intel Xeon).", "r²SCAN+SOC single point with density of states, with its SCF unconverged (24 atoms, 45 k-points, 360-point k-mesh for the density of states): 40 min on 16 vCPUs (Intel Xeon).", "r²SCAN+SOC single point with density of states (24 atoms, 45 k-points, 360-point k-mesh for the density of states): 38 min on 32 vCPUs (Intel Xeon).", "r²SCAN+SOC single point with band energies, with its SCF unconverged (24 atoms, 45 k-points, bands at 11 k-points): 37 min on 16 vCPUs (Intel Xeon).", "r²SCAN+SOC single point with band energies (24 atoms, 45 k-points, bands at 11 k-points): 30 min on 32 vCPUs (Intel Xeon).", "Together these used 83 vCPU-hours."]}}